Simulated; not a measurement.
{"formula": "C17H20O3", "space_group": "P-1", "property": "refractive index and optical absorption", "method": {"name": "r²SCAN+rVV10 by independent particles, moved to HSE06's gap, without excitons, local fields, phonons or spin–orbit coupling", "program": "dft", "known_error": "In our tests on three crystals of molecules or rare-gas atoms the refractive index was 6 to 9% too high, partly because their relaxed cells are denser than the measured ones."}, "notes": ["Local fields, which are strong in a molecule or a molecular ion, would lower the index most along its bonds, and can halve the birefringence, though they hardly changed a carbonate's.", "The onsets rest on HSE06's gap, which is too narrow in such crystals, and leave out excitons, which lower a real edge and so take back much of that error, or reverse it. In our two tests, that gap lay 0.3 and 0.4 eV above the measured edge of absorption.", "The remaining notes are on the crystal's structure and ground state.", "In a crystal of molecules, the gap in r²SCAN+rVV10 was typically 35 to 45% narrower than by G₀W₀ in our tests."], "caution": "Some of these results are doubtful; see the notes after them.", "values": {"refractive_index_at_long_wavelengths": 1.69, "electronic_permittivity": 2.86, "refractive_index_at_589_nm": 1.72, "refractive_index_at_589_nm_by_polarisation": {"at 22° from b": 1.56, "at 33° from a": 1.75, "at 37° from c": 1.84}, "birefringence_at_long_wavelengths": 0.237, "birefringence_at_589_nm": 0.272, "abbe_number": 30, "onset_of_direct_absorption_at_1_per_μm_eV": 4.23, "onset_above_band_gap_eV": 0.03, "onset_of_direct_absorption_at_10_per_μm_eV": 4.83, "direct_absorption_at_589_nm_per_μm": 0, "efficiency_of_an_ideal_solar_cell_0.5_μm_thick_by_direct_absorption_percent": 0.0}, "structure": {"cell": {"a": 6.091, "b": 10.521, "c": 11.271, "alpha": 70.77, "beta": 83.77, "gamma": 79.46}, "sites": [["C", "2i", 0.0224, 0.1133, 0.2606], ["C", "2i", 0.0134, 0.9318, 0.8518], ["C", "2i", 0.0926, 0.3477, 0.098], ["C", "2i", 0.0845, 0.6538, 0.3867], ["C", "2i", 0.0813, 0.658, 0.5995], ["C", "2i", 0.1483, 0.2939, 0.4028], ["C", "2i", 0.1444, 0.2967, 0.6163], ["C", "2i", 0.1848, 0.218, 0.2011], ["C", "2i", 0.2018, 0.6348, 0.2701], ["C", "2i", 0.1754, 0.9974, 0.3507], ["C", "2i", 0.196, 0.6298, 0.4956], ["C", "2i", 0.2169, 0.0709, 0.0735], ["C", "2i", 0.2599, 0.2723, 0.5115], ["C", "2i", 0.2861, 0.2649, 0.2938], ["C", "2i", 0.3581, 0.1155, 0.153], ["C", "2i", 0.4048, 0.9954, 0.2745], ["C", "2i", 0.452, 0.3989, 0.8377], ["H", "2i", 0.0278, 0.3248, 0.0223], ["H", "2i", 0.0651, 0.0324, 0.8202], ["H", "2i", 0.0421, 0.5897, 0.8652], ["H", "2i", 0.1334, 0.8504, 0.6951], ["H", "2i", 0.1115, 0.9012, 0.3771], ["H", "2i", 0.144, 0.8608, 0.9096], ["H", "2i", 0.1731, 0.6421, 0.6814], ["H", "2i", 0.2239, 0.4103, 0.0582], ["H", "2i", 0.2011, 0.1425, 0.9781], ["H", "2i", 0.188, 0.0194, 0.4379], ["H", "2i", 0.2286, 0.2766, 0.7018], ["H", "2i", 0.2917, 0.9715, 0.0648], ["H", "2i", 0.2779, 0.4014, 0.8224], ["H", "2i", 0.373, 0.5907, 0.4989], ["H", "2i", 0.4374, 0.2334, 0.5127], ["H", "2i", 0.459, 0.8997, 0.2535], ["H", "2i", 0.4902, 0.6898, 0.0834], ["H", "2i", 0.5077, 0.1553, 0.1045], ["H", "2i", 0.4629, 0.9908, 0.6748], ["H", "2i", 0.4749, 0.4916, 0.8548], ["O", "2i", 0.108, 0.6439, 0.1772], ["O", "2i", 0.4247, 0.6107, 0.2764], ["O", "2i", 0.4815, 0.2821, 0.2794]], "relaxed_in": "r²SCAN+rVV10", "starting_structure": "a measured one from the Crystallography Open Database"}, "ground_state": {"method": "r²SCAN+rVV10", "program": "dft", "energy_above_hull_meV_per_atom": 153, "magnetic_order": "none"}, "notes_on_the_results": {"notes": ["Every transition is moved up by 1.15 eV, which makes the least direct gap 4.20 eV, as in HSE06. That is also its band gap.", "The transition across r²SCAN+rVV10's least direct gap, at Γ, is weak: its Kane energy 2|p|²/m is 0.03 eV, as a mean over polarisations. That is summed over the 2 transitions within about 0.03 eV of the lowest. The first transition at that point whose mean Kane energy is 1 eV or more lies 0.78 eV higher.", "Some polarisation reaches 1 per μm at 4.21 eV, but from 4.39 to 4.75 eV none does, and only at 4.99 eV do they all. The first polarisation lies at 7° from c and the last perpendicular to the ac plane, 80° apart. In between, the strongest absorption falls back to 0.00 per μm, at 4.52 eV.", "Up to 11 eV, the mean ε₂, smoothed by 0.1 eV, has peaks of 4.1 at 5.1 eV, 2.2 at 6.5 eV and 0.85 at 7.8 eV.", "A weaker band lies below the main absorption, and the onset at 1 per μm may be either's.", "The remaining notes are on the crystal's structure and ground state.", "Its volume ends 6% smaller than in the measured structure from which it began. The calculation leaves out thermal and zero-point expansion."]}, "run_times": {"this_property": ["HSE06 single point with band energies (80 atoms, 12 k-points, bands at 7 k-points): 73 s on 32 vCPUs (Intel Xeon).", "r²SCAN+rVV10 single point with independent-particle optics (80 atoms, 36 k-points, 18-point k-mesh for the optics, 281 bands, k·p interpolation between the k-points): 48 s on 16 vCPUs (Intel Xeon).", "r²SCAN+rVV10 single point with independent-particle optics (80 atoms, 36 k-points, 1 k-point for the optics, 107 empty bands): 57 s on 16 vCPUs (Intel Xeon).", "Together these used 67 vCPU-minutes."]}}